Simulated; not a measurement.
{"formula": "LiCa3OsO6", "space_group": "R-3c", "property": "relaxed structure and ground state", "method": {"name": "rev-vdW-DF2", "program": "VASP 6.6.1", "in_general": "The crystal is relaxed with density functional theory in VASP, a plane-wave PAW code, using rev-vdW-DF2, a nonlocal van der Waals functional, with spin. DFT starts from a learned potential's guess (PET-MAD or PET-OMat) where that lies near the starting structure, and from the starting structure too where the guess goes far. A few collinear magnetic orders are tried wherever a moment survives, and the relaxation keeps the starting symmetry unless such an order lowers it. All this is at 0 K, for perfectly ordered crystals, without zero-point energy, spin–orbit coupling or a Hubbard U. VASP gives the energies, forces and stresses, and our own optimiser moves the atoms and the cell, with the stress corrected for the finite cutoff."}, "structure": {"cell": {"a": 9.241, "c": 10.748}, "sites": [["Li", "6a", 0, 0, 0.25], ["Ca", "18e", 0.3555, 0, 0.25], ["Os", "6b", 0, 0, 0], ["O", "36f", 0.0276, 0.185, 0.3928]], "relaxed_in": "rev-vdW-DF2", "starting_structure": "a measured one from the Crystallography Open Database", "before_relaxation": {"space_group": "R-3c", "cell": {"a": 9.274, "c": 10.78}, "sites": [["Li", "6a", 0, 0, 0.25], ["Ca", "18e", 0.3543, 0, 0.25], ["Os", "6b", 0, 0, 0], ["O", "36f", 0.0277, 0.1835, 0.3943]]}}, "values": {"volume_Å3_per_atom": 12.04, "density_g_per_cm3": 5.18, "formation_energy_eV_per_atom": -2.463, "band_gap_eV": 0.73, "least_direct_gap_eV": 0.73, "magnetic_order": "antiferromagnetic", "net_spin_moment_μB_per_formula_unit": 0.0, "largest_atomic_spin_moment_μB": 1.2}, "measured": ["Measured at 290 K: a = 9.274 Å and c = 10.780 Å (Shi et al., Journal of the American Chemical Society, 2010; COD 4102563). The relaxed volume is 1.0% smaller. In the measured cell, the relaxed fractional coordinates put every atom within 0.03 Å of its measured place."], "notes_on_the_results": {"notes": ["Relaxed LiCa₃OsO₆: space group R-3c, 22 atoms in the primitive cell, 12.04 Å³ per atom, 5.18 g/cm³", "Neighbours: Li has 6 O at 2.22 Å [distorted LiO₆ trigonal prism]. Ca has 8 O at 2.30 to 2.72 Å. Os has 6 O at 1.97 Å [OsO₆ octahedron]. O has 1 Os at 1.97 Å, 1 Li at 2.22 Å and 4 Ca at 2.30 to 2.72 Å. The shortest Li–Os distance is 2.69 Å, Ca–Os 3.11 Å, Li–Ca 3.29 Å and Ca–Ca 3.48 Å.", "Formation energy: −2.463 eV per atom, from bcc Li (space group Im-3m), fcc Ca (space group Fm-3m), hcp Os (space group P6_3/mmc) and O₂ molecules.", "Magnetism: antiferromagnetic, with no net moment. Spins are opposed in all of the Os–Os pairs at 5.37 Å and in all at 5.63 Å. The spins form alternating (101) layers, 3.2 Å apart. The moments within atomic spheres, whose radii are about 0.4 of each atom's shortest bond and so grow with it, are Os ±1.20, O ±0.11 μB.", "This is the lowest state found from seven collinear starts. On the structure relaxed from parallel spins, rougher runs with fewer k-points give the states these energies in meV per Os, by the share of Os–Os pairs that are opposed: this order (all at 5.38 Å, all at 5.63 Å and none at 6.43 Å), −90; all at 5.38 Å, 1/3 at 5.63 Å and 2/3 at 6.43 Å, −64; half at 5.38 Å, half at 5.63 Å and all at 6.43 Å, −58; half at 5.38 Å, half at 5.63 Å and 1/3 at 6.43 Å, −52; parallel, 0. With each relaxed and with the full k-points, this state lies 92 meV per Os below parallel spins. The list leaves out further states, from −40 up.", "Band gap (rev-vdW-DF2): 0.73 eV, direct, at the zone-boundary point k = (0.5, 0, 0.5). Here k is in the reciprocal axes of the conventional cell."]}, "run_times": {"this_calculation": ["The learned potential PET-MAD, first guess at the structure, which DFT may not use (22 atoms): 15 s on 4 vCPUs (Intel Xeon).", "VASP, rev-vdW-DF2 single point, 13 runs: from 55 s (22 atoms, 54 k-points, light settings) to 10 min (44 atoms, 32 k-points, spin-polarised, light settings) on 32 vCPUs, summing to 57 min.", "The learned potential PET-OMat, finite-difference Hessian to precondition DFT's relaxation, 2 runs (22 atoms): 11 to 16 s each on 4 vCPUs (AMD EPYC).", "VASP, rev-vdW-DF2 relaxation, 2 runs (22 atoms, spin-polarised, 3 steps): 4.8 min (54 k-points) and 6.8 min (108 k-points) on 32 vCPUs.", "VASP, rev-vdW-DF2 single point with band energies (22 atoms, 108 k-points, bands at 194 k-points, spin-polarised): 13 min on 32 vCPUs (AMD EPYC).", "Together these used 43 vCPU-hours."]}}